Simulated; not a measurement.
{"formula": "HfTaRu2", "space_group": "Fm-3m", "property": "Mössbauer parameters", "of": {"nucleus": "99Ru"}, "method": {"name": "r²SCAN", "program": "dft", "known_error": "In our tests its isomer shifts missed 11 measured ones by 0.06 mm/s on average, of a range of 1.9."}, "notes": ["The parameters are for atoms at rest. Velocities are for the γ ray of 89.4 keV.", "The hyperfine field rests on the calculated magnetic order, leaves out its orbital and dipolar parts, which can be as large, and isn't given as a value. In our tests on two oxides, with parallel spins, it was 0.9 and 2.9 times the measured one.", "The isomer shift is against Ru metal, from the density at the nucleus by a straight line that is fitted to the measured shifts of 11 sites. Four of those are complex ions, which we calculated in salts of our own choice.", "The values leave out spin–orbit coupling."], "caution": "The crystal's structure or ground state is in some doubt; see the notes after the results.", "structure": {"cell": {"a": 6.38}, "sites": [["Hf", "4a", 0, 0, 0], ["Ta", "4b", 0.5, 0.5, 0.5], ["Ru", "8c", 0.25, 0.25, 0.25]], "relaxed_in": "r²SCAN", "starting_structure": "a calculated one from the Alexandria database"}, "values": {"sites": {"Ru": {"isomer_shift_mm_per_s": -0.07, "quadrupole_coupling_mm_per_s": 0, "contact_hyperfine_field_T": null}}}, "ground_state": {"method": "r²SCAN", "program": "dft", "energy_above_hull_meV_per_atom": 56, "magnetic_order": "ferromagnetic", "kind_of_order_is_decided_in_this_method": false}, "notes_on_the_results": {"notes": ["At Ru the calculation gives a contact hyperfine field of −0.4 T, counted as positive along the crystal's net spin moment.", "By Löwdin's projections, Ru's d orbitals hold 7.38 electrons. These counts move charge from anions to cations, so they compare only between sites with like neighbours, and to about 0.03 electron.", "The remaining notes are on the crystal's structure and ground state.", "The magnetic order is undecided, since the lowest states are too close to rank with confidence. DFT often gives a metal weak moments that the real one lacks, so this one's may not be real."]}, "run_times": {"this_property": ["r²SCAN single point with electric field gradients (4 atoms, 25×25×25 k-mesh, spin-polarised): 40 s on 16 vCPUs (AMD EPYC).", "r²SCAN single point with electric field gradients (4 atoms, 18×18×18 k-mesh, spin-polarised): 56 s on 4 vCPUs (AMD EPYC).", "r²SCAN single point (4 atoms, 15×15×15 k-mesh, spin-polarised): 49 s on 4 vCPUs (AMD EPYC).", "Together these used 18 vCPU-minutes."]}}